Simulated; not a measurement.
{"formula": "LaAuS2", "space_group": "Pbcm", "property": "spin–orbit splittings at the band edges", "method": {"name": "r²SCAN with spin–orbit coupling", "program": "dft", "known_error": "In our tests on 11 semiconductors with no atom heavier than tellurium, r²SCAN's split-off energies were typically 5% under the measured ones (in Carrier and Wei, arXiv:cond-mat/0403409), while its gaps are usually too narrow, and its spin splittings have had only one test against measurement (Sakano et al., arXiv:1205.3005)."}, "notes": ["The bands, and so the gap, were made self-consistent with spin–orbit coupling, with no atom moved.", "The crystal has an inversion, which with time reversal keeps every level twofold, so no band's spins are split.", "Coordinates of k are in the reciprocal axes of the conventional cell.", "The remaining notes are on the crystal's structure and ground state.", "The gap in r²SCAN is typically 20 to 30% too narrow, by our tests."], "caution": "The crystal's structure or ground state is in some doubt; see the notes after the results.", "values": {"r²SCAN_gap_without_the_coupling_eV": 1.6, "r²SCAN_gap_with_the_coupling_eV": 1.52, "valence_top_at": "zone-boundary point k = (0.5, 0, 0)", "conduction_bottom_at": "near k = (0, 0, 0.46)", "valence_spin_splitting_meV": 0, "valence_spin_splitting_coefficient_α_eV_Å": 0, "conduction_spin_splitting_meV": 0, "conduction_spin_splitting_coefficient_α_eV_Å": 0}, "structure": {"cell": {"a": 6.344, "b": 7.392, "c": 7.866}, "sites": [["La", "4d", 0.1612, 0.0373, 0.25], ["Au", "4c", 0.4963, 0.25, 0], ["S", "4c", 0.9234, 0.25, 0], ["S", "4d", 0.3947, 0.4047, 0.25]], "relaxed_in": "r²SCAN", "starting_structure": "a calculated one from the Open Quantum Materials Database"}, "ground_state": {"method": "r²SCAN", "program": "dft", "energy_above_hull_meV_per_atom": 42, "magnetic_order": "none"}, "notes_on_the_results": {"notes": ["Without the coupling, neither edge is a threefold level that lies clear of the other bands, so no split-off energy is given.", "The remaining notes are on the crystal's structure and ground state.", "The crystal's relaxation began in space group P2_1/c with 16 atoms in the primitive cell, and ended within 0.03 Å of the higher symmetry of space group Pbcm.", "Another structure of this formula, one from Alexandria in space group Pnnm, lies 28 meV per atom below the crystal."]}, "run_times": {"this_property": ["r²SCAN+SOC single point with band energies (16 atoms, 36 k-points, with a search for the band edges over many further k-points): 21 s on 16 vCPUs (AMD EPYC)."]}}